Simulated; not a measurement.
{"formula": "Pt2AsTe", "space_group": "R3m", "property": "electric field gradients and quadrupole couplings", "method": {"name": "r²SCAN+rVV10", "program": "dft", "known_error": "In our tests on 74 crystals, 83 quadrupole couplings of various elements lay typically 10% from the measured ones, and within 25% four times in five, though small ones can be far off."}, "notes": ["The gradients are for atoms at rest. Vzz is the tensor's principal value of largest size. A coupling is the size of eQVzz/h, for the isotope's tabulated quadrupole moment Q (Stone, IAEA, INDC(NDS)-0833, 2021). A site's number counts its element's sites in the structure's order.", "Spin–orbit coupling is left out, which can move the gradients at and beside Pt and Te. In our tests it moved some heavy elements' by next to nothing, and Bi's in Bi₂Se₃ by over half."], "caution": "Some of these results are doubtful; see the notes after them.", "values": {"sites": {"Pt1": {"Vzz_1e21_V_per_m2": null}, "Pt2": {"Vzz_1e21_V_per_m2": null}, "As": {"Vzz_1e21_V_per_m2": 10.1, "asymmetry": 0.0, "Vzz_axis": "along c", "isotope": "75As", "quadrupole_coupling_size_MHz": 76.3, "highest_NQR_line_MHz": 38.2}, "Te": {"Vzz_1e21_V_per_m2": -15.9, "asymmetry": 0.0}}}, "structure": {"cell": {"a": 3.852, "c": 19.552}, "sites": [["Pt", "3a", 0, 0, 0], ["Pt", "3a", 0, 0, 0.2526], ["As", "3a", 0, 0, 0.5382], ["Te", "3a", 0, 0, 0.7355]], "relaxed_in": "r²SCAN+rVV10", "starting_structure": "a calculated one from the Alexandria database"}, "ground_state": {"method": "r²SCAN+rVV10", "program": "dft", "energy_above_hull_meV_per_atom": 112, "magnetic_order": "none"}, "notes_on_the_results": {"notes": ["In 10²¹ V/m², Vzz comes out as −1.22 (asymmetry 0.00) at Pt1 and +2.25 (asymmetry 0.00) at Pt2. That isn't given as a value, since it's what is left of large parts that cancel, on which our codes have disagreed.", "By Löwdin's projections, As's p orbital along the axis of Vzz holds 1.09 electrons, and the two across it 1.15 each on average. These counts move charge from anions to cations, so they compare only between sites with like neighbours, and to about 0.03 electron. In our tests an imbalance of under 0.2 electron followed the gradient poorly.", "At Te, a coarser mesh of k-points may change the gradient by up to a quarter, or by 0.04 × 10²¹ V/m² where it is small."]}, "run_times": {"this_property": ["r²SCAN+rVV10 single point with electric field gradients, 2 runs (4 atoms): 17 s (5,324 k-points) and 40 s (13,500 k-points) on 16 vCPUs (Intel Xeon).", "r²SCAN+rVV10 single point (4 atoms, 2,916 k-points): 76 s on 4 vCPUs (Intel Xeon).", "Together these used 20 vCPU-minutes."]}}